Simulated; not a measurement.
{"reaction": "IrF3 + SiH4 → IrHF2 + SiH3F", "what": "Exchange of F in iridium trifluoride with SiH4, giving the hydride and SiH3–F, in the gas", "about": "Each species is calculated as one uncharged molecule in vacuum, in its lowest form found, whatever its form in a real solid, liquid or vapour. Molecules are chosen to fill series, and some have never been made.", "series": ["Exchange of F in MF3 with SiH4, giving the hydride and SiH3–F, in the gas", "Exchange of X in IrX3 with SiH4, giving the hydride and SiH3–X, in the gas", "Exchange of F in IrF3 with a co-reactant, in the gas"], "method": {"program": "The DFT code, in Gaussian basis sets, with all electrons and scalar relativity (X2C).", "structures": "Shapes, conformers and spins were searched with the learned potential OrbMol-v2. The lowest few of each spin were then relaxed in PBE0-D3(BJ), which also gave the harmonic vibrations. That used x2c-TZVPPall on C and H, and the energies' basis on other atoms.", "energies": "Single points on those structures, each with a search for lower electronic states, in x2c-TZVPPall (quadruple zeta from K on) with added diffuse functions, and with no counterpoise correction. Open shells are unrestricted, and so is a singlet where that lowers it. Each species has the spin that is lowest in ωB97M-V, which is the main method. ωB97M(2) is a double hybrid. Its second-order term can fail badly for a partly filled d shell, above all in the first row.", "CCSD(T)": "On restricted Hartree–Fock orbitals, in x2c-TZVPPall, plus MP2's change on going to x2c-QZVPPall with added diffuse functions. Hf to Hg instead have cc-pwCVTZ-PP and cc-pwCVQZ-PP, with core potentials. The valence is correlated, with any shells just under it, and the rest is frozen. It isn't extrapolated to a complete basis. Where CCSD(T)'s reference wasn't Hartree–Fock's lowest determinant, both runs of MP2 kept that reference, by maximum overlap. ", "thermal_terms": "An ideal gas at 1 bar, of rigid rotors with PBE0-D3(BJ)'s unscaled harmonic vibrations. The entropy of modes under about 100 cm⁻¹ is damped by Grimme's formula. Only one conformer counts, so entropies and free energies of floppy molecules are rough. All the methods share these terms, and the spin–orbit shift.", "charges_and_bond_orders": "Intrinsic charges and spin populations come from the DFT code's own form of intrinsic atomic orbitals, and bond orders are Wiberg–Mayer indices in similar orbitals.", "spin_orbit_coupling": "Its shift is that of self-consistent two-component PBE0, in a triple-zeta basis with spin–orbit core potentials on heavy atoms. A light degenerate radical has its first-order lowering instead, and a free F, Cl or Br atom has its hydride's shift plus that lowering (an atom's from the DFT code's built-in PBE atom)."}, "check_against_measurements": "This reaction counts as unchecked, as the check had too few cases like it. On 30 measured exchange enthalpies (nearly all the mean, per ligand, of replacing all of a centre's halides, methyls or hydrides with HF or water), ωB97M-V is off by a mean of 5 kJ/mol (11%), and passes the marks that were set beforehand.", "check_of_the_search": "Of 139 random reactions that were searched again, with 2.5 times the effort and other random starts, 0 of 263 species and 2 of 32 saddles came out over 4 kJ/mol lower. The largest fall in a barrier was 41 kJ/mol (13%). The reaction enthalpies moved by a mean of 0.1 kJ/mol (0.04%). That leaves out 1 whose repeat hadn't ended.", "doubts": ["Some of these results are doubtful; see the notes after them."], "products_less_reactants": {"enthalpy_at_298_K_kJ_per_mol": {"ωB97M-V": -215.4, "PBE0-D3(BJ)": -211.5, "r²SCAN-D4": -206.8, "ωB97M(2)": -215.0, "CCSD(T)": -232.2}, "agreement": "The 5 values agree on its sign. They span 25 kJ/mol, or 12% of ωB97M-V's.", "its_parts_kJ_per_mol": {"ωB97M-V electronic energy": -225.8, "spin–orbit shift": 8.5, "PBE0-D3(BJ) zero-point energy": 3.3, "heating to 298 K": -1.4}, "PBE0-D3(BJ)_entropy_at_298_K_J_per_mol_K": 7, "ωB97M-V_Gibbs_energy_at_1_bar_kJ_per_mol": {"298 K": -217, "500 K": -219, "700 K": -221}, "D3(BJ)_dispersion's_part_of_PBE0's_value_kJ_per_mol": 0.1}, "barrier": {"path": "One step, in the reactant's spin, in which one molecule of silane passes a hydrogen to the centre and takes the ligand, through a four-membered ring. No other mechanism was searched, and one may be faster. Oxidative addition followed by reductive elimination, a common path on a centre with d electrons to spare, wasn't searched.", "no_result": "In 48 tries the learned potential OrbMol-v2 found no saddle point that joins these reactants and products. That doesn't show that there is none."}, "species": [{"species": "IrF3", "name": "iridium trifluoride", "formula": "F3Ir", "spin": "triplet", "⟨S²⟩_in_ωB97M-V": 2.015, "spins_tried": ["singlet", "triplet", "quintet"], "electronic_energies_of_other_low_spins_over_this_one_kJ_per_mol": {"broken-symmetry singlet (a mixture of spins, with ⟨S²⟩ = 1.00 in ωB97M-V)": {"ωB97M-V": 34.5, "PBE0-D3(BJ)": 34.4, "r²SCAN-D4": 33.3, "ωB97M(2)": 34.2}}, "starts_relaxed": {"by the learned potential": 54, "by DFT, until clearly higher": 15}, "in_PBE0-D3(BJ)": {"bonds_to_the_centre": [{"ligand": "F", "count": 2, "distances_Å": {"Ir–F": 1.83}, "bond_order": 0.75, "relaxed_force_constant_N_per_m": 513, "ligand's_intrinsic_charge_e": -0.48}, {"ligand": "F", "count": 1, "distances_Å": {"Ir–F": 1.843}, "bond_order": 0.82, "relaxed_force_constant_N_per_m": 472, "ligand's_intrinsic_charge_e": -0.44}], "angles_degrees": {"F–Ir–F": [98, 165]}, "centre's_charge_e": {"intrinsic": 1.41, "Bader": 1.62}, "centre's_intrinsic_spin_population": 1.55, "dipole_moment_D": 2.08, "highest_filled_level_eV": -8.54, "orbital_gap_eV": 3.99, "zero_point_energy_kJ_per_mol": 15.6, "entropy_at_298_K_J_per_mol_K": 323, "strongest_harmonic_infrared_bands_[cm⁻¹,km/mol]": [[121, 5], [193, 13], [674, 64], [711, 215]], "atoms_Å": "Ir 0.000 0.000 0.000; F 1.019 -0.433 -1.457; F 0.037 1.831 -0.209; F -1.029 -0.052 1.512"}}, {"species": "SiH4", "name": "silane", "formula": "H4Si", "smiles": "[SiH4]", "spin": "singlet"}, {"species": "IrHF2", "name": "difluorohydridoiridium", "formula": "HF2Ir", "spin": "triplet", "⟨S²⟩_in_ωB97M-V": 2.008, "spins_tried": ["singlet", "triplet", "quintet"], "electronic_energies_of_other_low_spins_over_this_one_kJ_per_mol": {"broken-symmetry singlet (a mixture of spins, with ⟨S²⟩ = 0.89 in ωB97M-V)": {"ωB97M-V": 28.2, "PBE0-D3(BJ)": 29.2, "r²SCAN-D4": 28.5, "ωB97M(2)": 26.4}}, "starts_relaxed": {"by the learned potential": 42, "by DFT, until clearly higher": 15}, "in_PBE0-D3(BJ)": {"bonds_to_the_centre": [{"ligand": "H", "count": 1, "distances_Å": {"Ir–H": 1.545}, "bond_order": 0.93, "relaxed_force_constant_N_per_m": 338, "ligand's_intrinsic_charge_e": 0.02}, {"ligand": "F", "count": 2, "distances_Å": {"Ir–F": 1.83}, "bond_order": 0.75, "relaxed_force_constant_N_per_m": 516, "ligand's_intrinsic_charge_e": -0.49}], "angles_degrees": {"F–Ir–F": [170], "F–Ir–H": [95]}, "centre's_charge_e": {"intrinsic": 0.96, "Bader": 1.12}, "centre's_intrinsic_spin_population": 1.64, "dipole_moment_D": 0.31, "highest_filled_level_eV": -7.79, "orbital_gap_eV": 3.51, "zero_point_energy_kJ_per_mol": 28.8, "entropy_at_298_K_J_per_mol_K": 296, "strongest_harmonic_infrared_bands_[cm⁻¹,km/mol]": [[179, 6], [223, 6], [591, 1], [713, 209], [2391, 1]], "atoms_Å": "Ir 0.000 0.000 0.000; H -0.386 0.783 -1.274; F -1.621 0.228 0.818; F 1.698 -0.384 -0.563"}}, {"species": "SiH3F", "name": "fluorosilane", "formula": "H3FSi", "spin": "singlet", "starts_relaxed": {"by the learned potential": 16, "by DFT, until clearly higher": 3}, "in_PBE0-D3(BJ)": {"bonds_to_the_centre": [{"ligand": "H", "count": 3, "distances_Å": {"Si–H": 1.481}, "bond_order": 0.93, "relaxed_force_constant_N_per_m": 290, "ligand's_intrinsic_charge_e": -0.15}, {"ligand": "F", "count": 1, "distances_Å": {"Si–F": 1.601}, "bond_order": 0.66, "relaxed_force_constant_N_per_m": 518, "ligand's_intrinsic_charge_e": -0.57}], "angles_degrees": {"F–Si–H": [108], "H–Si–H": [111]}, "centre's_charge_e": {"intrinsic": 1.01, "Bader": 2.88}, "dipole_moment_D": 1.3, "highest_filled_level_eV": -9.79, "orbital_gap_eV": 9.32, "zero_point_energy_kJ_per_mol": 71.4, "entropy_at_298_K_J_per_mol_K": 239, "strongest_harmonic_infrared_bands_[cm⁻¹,km/mol]": [[717, 103], [871, 65], [954, 155], [979, 183], [2250, 287]], "atoms_Å": "Si 0.000 0.000 0.000; H 0.004 1.118 -0.970; H -0.949 0.270 1.104; H 1.362 -0.237 0.529; F -0.480 -1.324 -0.762"}}], "notes_on_the_results": {"doubts": ["The DFT code warned of IrF3 in CCSD(T) (reference not lowest), so that method's value is less sure.", "The DFT code warned of IrHF2 in CCSD(T) (reference not lowest), so that method's value is less sure."]}, "run_times": ["search over shapes, conformers and spins, with the learned potential OrbMol-v2, 4 runs (4 to 5 atoms): 10 to 30 s each on 4 vCPUs (AMD EPYC, Intel Xeon).", "PBE0-D3(BJ) relaxations and vibrations, in the DFT code, 4 runs (4 to 5 atoms): 10 to 2,035 s each on 4 vCPUs (AMD EPYC).", "single points in four functionals, with PBE0's charges and bond orders, in the DFT code, 6 runs (4 to 5 atoms): 12 to 267 s each on 4 vCPUs (AMD EPYC).", "PBE0 single points without and with spin–orbit coupling, in the DFT code, 4 runs (4 to 5 atoms): 2 to 29 s each on 4 vCPUs (AMD EPYC).", "CCSD(T) in a triple-zeta basis, and MP2 in a quadruple-zeta one, in the DFT code, 4 runs (4 atoms): 96 to 276 s each on 8 vCPUs (AMD EPYC).", "CCSD(T) in a triple-zeta basis, and MP2 in a quadruple-zeta one, in the DFT code, 2 runs (5 atoms): 4 to 5 s each on 4 vCPUs (AMD EPYC).", "search for the saddle point, with the learned potential OrbMol-v2 (9 atoms): 208 s on 4 vCPUs (AMD EPYC)."]}